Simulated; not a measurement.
{"formula": "C14H19NO4", "space_group": "P-1", "property": "band gap", "method": {"name": "HSE06, without phonons or spin–orbit coupling, but for the values that name the coupling", "program": "dft", "known_error": "In our tests on crystals of molecules or rare-gas atoms, HSE06's gap was 2 to 4.6 eV narrower than our G₀W₀'s and 3.8 narrower than one measured band gap, though 0.3 above one edge of absorption."}, "notes": ["HSE06's band edges were sought on its k-mesh, at points where the ground state's bands lie at or near their edges, and where its own levels pointed to a narrower gap. So a place that symmetry doesn't fix is usually taken from those bands, and is only rough.", "Coordinates of k are in the reciprocal axes of the conventional cell."], "structure": {"cell": {"a": 7.693, "b": 7.946, "c": 10.916, "alpha": 88.34, "beta": 72.6, "gamma": 84.91}, "sites": [["C", "2i", 0.0523, 0.3947, 0.2635], ["C", "2i", 0.0689, 0.6085, 0.8196], ["C", "2i", 0.1317, 0.7687, 0.2233], ["C", "2i", 0.1304, 0.9288, 0.17], ["C", "2i", 0.2288, 0.6299, 0.1502], ["C", "2i", 0.2292, 0.9547, 0.0416], ["C", "2i", 0.2388, 0.4565, 0.2118], ["C", "2i", 0.2913, 0.3133, 0.4081], ["C", "2i", 0.2981, 0.0128, 0.4137], ["C", "2i", 0.3197, 0.657, 0.0216], ["C", "2i", 0.3237, 0.8176, 0.9665], ["C", "2i", 0.3323, 0.1451, 0.87], ["C", "2i", 0.3389, 0.4578, 0.3137], ["C", "2i", 0.3645, 0.325, 0.5218], ["H", "2i", -0.0096, 0.5944, 0.9198], ["H", "2i", 0.0577, 0.0364, 0.2276], ["H", "2i", 0.059, 0.7515, 0.3241], ["H", "2i", 0.134, 0.7268, 0.8078], ["H", "2i", 0.15, 0.0123, 0.4526], ["H", "2i", 0.1784, 0.5062, 0.7945], ["H", "2i", 0.2824, 0.0789, 0.8022], ["H", "2i", 0.299, 0.5744, 0.3692], ["H", "2i", 0.3136, 0.3669, 0.1356], ["H", "2i", 0.3063, 0.2337, 0.5959], ["H", "2i", 0.3492, 0.9064, 0.3489], ["H", "2i", 0.3164, 0.2807, 0.8543], ["H", "2i", 0.3282, 0.4516, 0.5622], ["H", "2i", 0.3583, 0.9992, 0.4925], ["H", "2i", 0.3907, 0.5503, 0.9621], ["H", "2i", 0.4014, 0.8336, 0.8668], ["H", "2i", 0.4766, 0.1048, 0.8562], ["H", "2i", 0.4868, 0.45, 0.2683], ["H", "2i", 0.5129, 0.3006, 0.4892], ["O", "2i", 0.0952, 0.3267, 0.4668], ["O", "2i", 0.1637, 0.7207, 0.5716], ["O", "2i", 0.2263, 0.1167, 0.9987], ["O", "2i", 0.348, 0.1616, 0.3395], ["N", "2i", 0.0108, 0.6654, 0.6212]], "relaxed_in": "r²SCAN+rVV10", "starting_structure": "a measured one from the Crystallography Open Database"}, "values": {"band_gap_eV": 4.62, "gap_type": "indirect", "valence_top_at": "zone-boundary point k = (0.5, 0.5, 0.5)", "conduction_bottom_at": "zone-boundary point k = (0, 0.5, 0)", "least_direct_gap_eV": 4.66, "least_direct_gap_at": "near k = (0.16, −0.43, 0.38)", "band_gap_with_spin_orbit_eV": 4.62}, "ground_state": {"method": "r²SCAN+rVV10", "program": "dft", "energy_above_hull_meV_per_atom": 262, "band_gap_eV": 3.72, "magnetic_order": "none"}, "notes_on_the_results": {"notes": ["Spin–orbit coupling doesn't change the gap in r²SCAN on this structure, and so is taken not to change HSE06's.", "The remaining notes are on the crystal's structure and ground state.", "Its volume ends 5% smaller than in the measured structure from which it began. The calculation leaves out thermal and zero-point expansion."]}, "run_times": {"this_property": ["HSE06 single point with band energies (76 atoms, 12 k-points, bands at 7 k-points): 39 s on 32 vCPUs (AMD EPYC).", "r²SCAN single point, 2 runs (76 atoms): 10 s (18 k-points) and 20 s (72 k-points) on 16 vCPUs (AMD EPYC).", "r²SCAN single point with band energies, 3 runs (76 atoms, 18 k-points): from 12 s (bands at 30 k-points) to 34 s (bands at 96 k-points) on 16 vCPUs (AMD EPYC), summing to 72 s.", "r²SCAN+SOC single point with band energies (76 atoms, 18 k-points, with a search for the band edges over many further k-points): 31 s on 16 vCPUs (AMD EPYC).", "Together these used 56 vCPU-minutes.", "Of these, the runs added for a study of the band edges with spin–orbit coupling (methods run: r²SCAN, r²SCAN+SOC) used 35 vCPU-minutes.", "A calculation may also rest on runs that weren't added for it."]}}